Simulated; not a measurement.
{"material": "amorphous SiO₂/largely crystalline HfO₂ with an oxide layer of 50% La and 50% Lu, at 10.9×10¹⁴ cations/cm²", "family": "thinner and thicker dipole layers between amorphous silica and largely crystalline hafnia", "design": {"dopant": "La", "codopant": "Lu", "share": 50, "cations": 12}, "added_cations_1e14_per_cm2": {"La": 5.44, "Lu": 5.44}, "method": "Learned potentials made this structure. NEP89 quenched the two films, and PET-MAD relaxed them, and then, with every mass set to 25 u, melted the middle of the stack at 5000 K, held it at 3200 K for 4.5 ps, cooled it to 1400 K in 9 ps and then to 100 K, and relaxed it. r²SCAN at 500 eV (PAW, Γ point, dipole correction) then relaxed it for up to 12 steps, towards 0.12 eV/Å. Atoms tagged 0 stayed where the potentials put them, and those tagged 2 moved as one body. The undoped stacks' and crystalline oxides' values were calculated beforehand in the DFT code, with the same PAW files. A threshold shift is the vacuum step of a blank, which is the same stack with a layer of HfO₂, less this stack's. The blank's layer has as many cations as this one. What HSE06 adds to the blank is taken from a blank with eight. No cell was tested for whether bonds still join the silica to the hafnia.", "check_against_measurements": "At this dose the method failed its check. With La, Al and Y, mean shifts from the blank were 0.37 V off, where predicting no shift gives 0.29, though the three came out in the measured order. From the stack with no layer, which wasn't the check's zero, they were 0.20 V off. The measured values were interpolated or scaled from other doses, and the other elements and quantities are unchecked at this one. Measured with La alone, in other stacks: −55 mV for each 10¹⁴/cm² (Suarez-Segovia et al., IEEE Electron Device Letters), and −0.35 V from a cap of unknown dose (Sato et al., VLSI Symposium 2008). No measured shift was compared for Lu.", "limits": "There is no silicon channel, gate metal or fixed charge, and the layer was put at the interface by hand. The potentials have no explicit long-range electrostatics. PET-MAD's energies favour large dipoles more than r²SCAN's do, so it probably exaggerates differences between layers. The slab's free faces can set its gap. The melt's height is fixed by an assumed volume for each oxide, which the added thickness mostly repeats.", "note": "This is one small glass. Its step scatters from glass to glass by 0.6 to 1.2 V, depending on the layer, so only the mean of many is a prediction. A state's shares are as the DFT code divides it among the atoms, and another division would give other shares.", "zero_of_the_shifts": "The blank only adds HfO₂ to HfO₂, which should shift nothing, yet its vacuum step lies 0.41 ± 0.05 V from that of the stack with no layer, for an unknown cause. So the zero of these shifts is unsure by about that much, and those from the blank were mostly more negative than the measured ones.", "threshold_shift_of_all_cells_V": {"mean": -0.626, "standard_error": 0.07, "cells": 127, "mean_from_the_stack_with_no_layer": -0.213}, "r2SCAN": {"vacuum_step_hafnia_less_silica_eV": -0.445, "slab_gap_eV": 3.815, "highest_filled_state_shares": {"O": 0.87, "Si": 0.0, "Hf": 0.02, "La": 0.03, "Lu": 0.08}, "lowest_empty_state_shares": {"O": 0.44, "Si": 0.0, "Hf": 0.44, "La": 0.03, "Lu": 0.08}, "threshold_shift_V": -0.612, "largest_force_left_eV_per_angstrom": 0.093, "dopants": {"La": {"effective_coordination_number": 5.31, "oxygen_bond_angstrom": 2.428, "share_of_its_oxygens_on_Si": 0.5, "share_of_its_oxygens_on_Hf": 0.36}, "Lu": {"effective_coordination_number": 5.4, "oxygen_bond_angstrom": 2.196, "share_of_its_oxygens_on_Si": 0.35, "share_of_its_oxygens_on_Hf": 0.5}}, "Si_O_Si_bridges": 40, "oxygens_on_one_Si": 16, "O_O_bonds": 0}, "structure_from_the_learned_potentials": {"cell_angstrom": [10.5, 10.5, 31.0], "elements": "O Si O O Si O O O Si O O O Si Si O O Si O O Si Si Si O O O O O O O Si Si O O Si O Si Si O Si O O O O O O O Si O O Si O Si O Si O Si O O O Si O O O Si O O Si Si O O O O O O Hf O O Hf O Hf O Hf O O Hf O O O O O O Hf O O Hf Hf O O Hf O Hf O O O O O O Hf Hf Hf O Hf O Hf Hf O Hf O O O O Hf O O O Hf Hf O O Hf O O O Hf O O Hf O O O Hf O O O O La Lu O O O O La O O Lu O O Lu La Lu O O Lu O O La O O La Lu O La O O", "tags": "111010011110011110000000011011011100110100001000111110100110100100001011222122221211212122112121111122112111112221121122112212211222121112221221111111111111111111111111111111", "positions_angstrom": [[0.723, 9.386, 12.014], [10.43, 4.612, 14.563], [5.956, 6.11, 9.317], [5.727, 4.44, 7.484], [5.859, 8.289, 11.313], [9.86, 3.636, 6.084], [4.069, 10.345, 7.822], [6.086, 1.34, 19.11], [1.983, 0.032, 16.374], [6.79, 3.806, 9.83], [9.204, 9.654, 10.554], [3.89, 1.062, 5.48], [5.192, 7.603, 6.268], [7.174, 2.176, 9.858], [1.027, 5.452, 10.589], [3.22, 5.804, 9.312], [1.689, 6.382, 9.446], [2.062, 2.992, 5.833], [9.553, 6.292, 6.242], [6.739, 4.906, 8.641], [4.602, 10.347, 6.277], [10.162, 10.208, 6.71], [0.714, 2.523, 8.02], [4.682, 3.587, 5.396], [3.867, 2.398, 7.739], [1.911, 0.692, 14.881], [2.061, 8.926, 16.37], [0.279, 1.008, 5.912], [8.724, 2.066, 9.275], [8.418, 8.647, 9.572], [3.622, 2.554, 6.119], [1.772, 7.913, 10.047], [6.98, 1.939, 11.428], [10.25, 0.035, 11.427], [6.201, 0.14, 6.445], [4.479, 6.776, 9.112], [1.932, 8.401, 11.618], [0.479, 1.173, 10.452], [4.22, 1.172, 8.764], [3.536, 0.917, 10.19], [7.399, 4.626, 5.508], [4.439, 8.884, 5.57], [8.222, 4.952, 7.955], [5.248, 6.187, 5.473], [5.855, 1.5, 9.1], [1.017, 6.368, 7.949], [5.783, 4.693, 5.891], [9.318, 7.638, 8.578], [4.27, 1.343, 12.611], [1.613, 5.418, 12.15], [0.516, 0.559, 16.998], [4.115, 0.145, 11.553], [8.86, 4.964, 14.995], [8.778, 4.847, 6.408], [9.596, 0.842, 12.63], [7.301, 9.563, 6.948], [8.658, 9.953, 6.169], [2.944, 4.525, 12.302], [5.607, 9.95, 11.362], [10.303, 7.266, 7.333], [0.326, 4.911, 13.013], [10.142, 0.188, 8.264], [4.367, 7.405, 7.638], [8.554, 8.86, 15.917], [7.586, 9.566, 8.55], [0.325, 8.695, 6.679], [10.347, 1.604, 9.031], [0.586, 2.57, 6.404], [8.944, 9.72, 14.633], [6.732, 8.081, 6.545], [7.316, 7.99, 10.582], [4.62, 7.842, 10.316], [8.759, 9.434, 23.59], [5.26, 6.711, 23.789], [1.761, 8.185, 25.175], [5.23, 8.772, 17.078], [3.502, 1.789, 25.599], [0.007, 0.348, 24.069], [5.253, 4.181, 23.592], [0.007, 5.597, 24.076], [8.67, 5.343, 20.034], [5.262, 8.184, 25.179], [3.328, 5.225, 21.906], [3.921, 2.803, 21.266], [7.008, 0.347, 24.076], [3.077, 8.108, 21.033], [7.006, 1.786, 25.604], [8.836, 8.02, 19.725], [0.01, 9.48, 25.542], [1.758, 6.71, 23.787], [5.977, 5.332, 15.786], [7.079, 3.053, 18.902], [1.756, 1.461, 23.783], [7.058, 5.343, 21.951], [8.754, 2.933, 25.18], [1.696, 9.438, 21.477], [3.648, 0.074, 21.979], [7.087, 6.624, 18.13], [7.212, 6.726, 20.114], [8.208, 1.966, 14.883], [1.754, 2.932, 25.176], [7.013, 9.48, 25.552], [1.381, 3.108, 19.718], [8.094, 4.055, 17.346], [3.509, 7.041, 25.599], [1.121, 7.948, 18.812], [7.6, 7.591, 15.588], [5.208, 4.534, 21.324], [8.89, 4.018, 21.503], [7.18, 3.567, 15.459], [0.006, 1.786, 25.6], [3.508, 5.597, 24.074], [8.759, 6.711, 23.788], [5.398, 1.148, 21.026], [2.011, 3.696, 21.564], [8.757, 1.464, 23.786], [8.748, 9.362, 21.409], [0.065, 8.246, 21.537], [3.512, 9.483, 25.55], [0.011, 7.038, 25.603], [10.457, 0.221, 22.006], [0.008, 1.509, 20.369], [5.265, 9.431, 23.594], [5.258, 1.46, 23.79], [7.082, 8.17, 21.596], [8.761, 8.184, 25.176], [7.007, 5.596, 24.077], [0.118, 5.26, 21.817], [9.079, 0.124, 19.847], [3.507, 0.347, 24.073], [6.997, 4.229, 25.553], [1.764, 9.432, 23.589], [6.009, 2.648, 16.876], [5.254, 2.935, 25.178], [5.177, 9.693, 20.084], [5.634, 4.427, 19.268], [4.996, 8.524, 21.626], [8.748, 4.183, 23.595], [7.012, 7.037, 25.604], [1.754, 4.182, 23.593], [8.514, 6.046, 16.942], [10.5, 4.229, 25.549], [3.503, 4.232, 25.55], [8.959, 2.763, 19.795], [3.118, 3.56, 16.692], [7.141, 0.558, 13.332], [4.65, 4.838, 17.364], [6.961, 0.281, 21.965], [0.241, 3.086, 15.034], [3.18, 9.391, 11.937], [0.932, 5.458, 15.487], [5.004, 3.541, 11.934], [1.356, 0.033, 19.799], [0.083, 2.775, 21.919], [1.296, 7.009, 16.828], [5.226, 6.676, 20.622], [8.095, 9.87, 17.124], [10.094, 9.474, 18.365], [3.525, 8.625, 18.549], [6.068, 0.175, 17.193], [5.665, 0.258, 15.088], [1.962, 7.026, 12.495], [10.487, 6.621, 20.075], [10.336, 5.68, 17.917], [3.382, 6.52, 17.347], [1.006, 3.531, 17.33], [5.818, 3.201, 13.94], [6.655, 2.945, 21.088], [3.989, 1.922, 15.126], [10.197, 1.044, 14.689], [5.792, 7.76, 12.811], [5.346, 7.553, 15.2], [9.756, 7.977, 16.658], [3.349, 0.546, 17.101]]}, "structure_after_r2SCAN": {"cell_angstrom": [10.5, 10.5, 31.0], "elements": "O Si O O Si O O O Si O O O Si Si O O Si O O Si Si Si O O O O O O O Si Si O O Si O Si Si O Si O O O O O O O Si O O Si O Si O Si O Si O O O Si O O O Si O O Si Si O O O O O O Hf O O Hf O Hf O Hf O O Hf O O O O O O Hf O O Hf Hf O O Hf O Hf O O O O O O Hf Hf Hf O Hf O Hf Hf O Hf O O O O Hf O O O Hf Hf O O Hf O O O Hf O O Hf O O O Hf O O O O La Lu O O O O La O O Lu O O Lu La Lu O O Lu O O La O O La Lu O La O O", "tags": "111010011110011110000000011011011100110100001000111110100110100100001011222122221211212122112121111122112111112221121122112212211222121112221221111111111111111111111111111111", "positions_angstrom": [[0.734, 9.36, 11.974], [10.566, 4.506, 14.475], [5.971, 6.126, 9.288], [5.727, 4.44, 7.484], [5.873, 8.272, 11.315], [9.86, 3.636, 6.084], [4.069, 10.345, 7.822], [6.323, 1.241, 19.027], [2.071, -0.037, 16.292], [6.781, 3.79, 9.808], [9.201, 9.662, 10.538], [3.89, 1.062, 5.48], [5.192, 7.603, 6.268], [7.181, 2.16, 9.823], [1.06, 5.425, 10.546], [3.234, 5.788, 9.267], [1.71, 6.374, 9.425], [2.062, 2.992, 5.833], [9.553, 6.292, 6.242], [6.739, 4.906, 8.641], [4.602, 10.347, 6.277], [10.162, 10.208, 6.71], [0.714, 2.523, 8.02], [4.682, 3.587, 5.396], [3.867, 2.398, 7.739], [2.044, 0.623, 14.805], [2.147, 8.858, 16.291], [0.279, 1.008, 5.912], [8.729, 2.069, 9.239], [8.417, 8.642, 9.572], [3.622, 2.554, 6.119], [1.8, 7.907, 10.01], [6.999, 1.895, 11.381], [10.277, 0.021, 11.397], [6.201, 0.14, 6.445], [4.479, 6.776, 9.112], [1.949, 8.381, 11.587], [0.506, 1.159, 10.427], [4.22, 1.172, 8.764], [3.564, 0.92, 10.198], [7.399, 4.626, 5.508], [4.439, 8.884, 5.57], [8.222, 4.952, 7.955], [5.248, 6.187, 5.473], [5.86, 1.496, 9.058], [1.017, 6.368, 7.949], [5.783, 4.693, 5.891], [9.318, 7.638, 8.578], [4.292, 1.299, 12.628], [1.668, 5.392, 12.095], [0.607, 0.483, 16.912], [4.136, 0.124, 11.553], [9.0, 4.85, 14.917], [8.778, 4.847, 6.408], [9.633, 0.844, 12.59], [7.301, 9.563, 6.948], [8.658, 9.953, 6.169], [3.029, 4.549, 12.247], [5.621, 9.927, 11.335], [10.303, 7.266, 7.333], [0.385, 4.82, 12.914], [10.142, 0.188, 8.264], [4.367, 7.405, 7.638], [8.78, 8.682, 15.785], [7.586, 9.566, 8.55], [0.325, 8.695, 6.679], [10.347, 1.604, 9.031], [0.586, 2.57, 6.404], [9.109, 9.563, 14.502], [6.732, 8.081, 6.545], [7.322, 7.973, 10.57], [4.622, 7.809, 10.336], [8.954, 9.296, 23.481], [5.455, 6.573, 23.68], [1.956, 8.047, 25.066], [5.474, 8.783, 17.074], [3.697, 1.651, 25.49], [0.202, 0.21, 23.96], [5.448, 4.043, 23.484], [0.202, 5.459, 23.967], [8.843, 5.164, 19.92], [5.457, 8.046, 25.071], [3.506, 5.1, 21.802], [4.115, 2.688, 21.154], [7.203, 0.209, 23.967], [3.29, 8.003, 20.919], [7.201, 1.648, 25.495], [9.033, 7.856, 19.6], [0.205, 9.342, 25.433], [1.953, 6.572, 23.678], [6.117, 5.2, 15.684], [7.273, 2.975, 18.824], [1.951, 1.323, 23.674], [7.255, 5.226, 21.848], [8.949, 2.795, 25.071], [1.886, 9.281, 21.378], [3.836, -0.04, 21.878], [7.276, 6.446, 18.02], [7.398, 6.574, 20.006], [8.328, 1.814, 14.914], [1.949, 2.794, 25.067], [7.208, 9.342, 25.443], [1.562, 2.946, 19.618], [8.304, 3.927, 17.261], [3.704, 6.903, 25.49], [1.351, 7.759, 18.712], [7.786, 7.437, 15.508], [5.391, 4.427, 21.24], [9.067, 3.854, 21.399], [7.334, 3.47, 15.4], [0.201, 1.648, 25.491], [3.703, 5.459, 23.965], [8.954, 6.573, 23.679], [5.597, 1.038, 20.932], [2.191, 3.563, 21.463], [8.952, 1.326, 23.678], [8.95, 9.21, 21.296], [0.258, 8.099, 21.421], [3.707, 9.345, 25.442], [0.206, 6.9, 25.494], [10.655, 0.08, 21.897], [0.201, 1.359, 20.266], [5.46, 9.293, 23.485], [5.453, 1.322, 23.681], [7.284, 8.041, 21.474], [8.956, 8.046, 25.068], [7.202, 5.458, 23.968], [0.316, 5.113, 21.702], [9.285, -0.041, 19.739], [3.702, 0.209, 23.964], [7.192, 4.091, 25.445], [1.959, 9.294, 23.48], [6.165, 2.578, 16.828], [5.449, 2.797, 25.07], [5.374, 9.606, 19.993], [5.817, 4.331, 19.197], [5.208, 8.411, 21.517], [8.943, 4.045, 23.487], [7.206, 6.899, 25.496], [1.949, 4.044, 23.484], [8.733, 5.924, 16.848], [10.694, 4.091, 25.441], [3.698, 4.094, 25.442], [9.146, 2.594, 19.706], [3.248, 3.529, 16.657], [7.226, 0.499, 13.291], [4.83, 4.76, 17.293], [7.153, 0.154, 21.859], [0.375, 2.981, 14.926], [3.191, 9.373, 11.909], [1.094, 5.362, 15.353], [5.061, 3.472, 11.931], [1.547, -0.141, 19.678], [0.277, 2.625, 21.82], [1.559, 6.863, 16.718], [5.422, 6.563, 20.53], [8.375, 9.696, 17.011], [10.308, 9.304, 18.263], [3.681, 8.689, 18.443], [6.444, 0.102, 17.118], [5.824, 0.163, 15.062], [1.97, 7.001, 12.446], [10.675, 6.454, 19.958], [10.568, 5.517, 17.825], [3.704, 6.546, 17.084], [1.114, 3.362, 17.259], [5.99, 3.037, 13.885], [6.864, 2.846, 21.005], [4.147, 1.82, 15.154], [10.305, 0.938, 14.637], [5.83, 7.738, 12.805], [5.471, 7.477, 15.232], [9.983, 7.8, 16.524], [3.398, 0.475, 17.073]]}, "run_times": ["melt and quench of 2 cells with the learned potential PET-MAD, 64 runs (174 atoms): 2,757 to 5,370 s each on 4 vCPUs (AMD EPYC, Intel Xeon).", "r²SCAN relaxation, 128 runs (174 atoms): 119 to 1,285 s each on 16 vCPUs (AMD EPYC, Intel Xeon).", "HSE06 single point, 3 runs (174 atoms): 583 to 1,109 s each on 16 vCPUs (AMD EPYC, Intel Xeon)."]}